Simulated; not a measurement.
{"property": "binding of a point defect to a dislocation", "host": "BAs", "host_structure": "zinc-blende", "dislocation": "30° Shockley partial", "burgers_vector": "1/6⟨112⟩, 1.95 Å long", "line": "⟨110⟩", "glide_plane": "{111}", "core": "B core", "form": "glide set, with its core atoms paired along the line", "defect": "Ge in place of As", "series": ["Substitutes for As, and its vacancy, at the 30° Shockley partial (B core) in BAs, by defect", "Ge in place of As at the dislocations of BAs, by dislocation"], "definition": "The defect's energy in the perfect crystal less that at its best place found at the core, each over the same cell without it, so that a positive value means attraction. The defect is defined by the atoms added and removed, and may take any shape. The main value has the Fermi level at the middle of each method's own gap, and on each side the charge that HSE06 makes stable there, among those found. The cores' own bands keep their filling.", "cell": "A periodic cell of 576 atoms, 13.5 Å long along the line, has two straight dislocations of opposite sign, joined by a ribbon of intrinsic stacking fault. Each lies 16 Å from the nearest other, and the cell was strained to cancel its mean stress, except along the line. The two cores are chemically unlike, and can carry opposite charges, which shifts each one's electrostatic potential. One dislocation takes the defect.", "method": "Plane-wave PAW DFT in our DFT code, at 0 K, with no vibrations or spin–orbit coupling. Every run has a cutoff of 330 eV (the middle of its fade, and below the program's default for many elements), with our DFT code's larger frozen core for As, and Gaussian smearing of 0.01 eV. r²SCAN relaxed the structures, at its own lattice. The values in HSE06 and a dielectric-dependent r²SCAN hybrid (10.7% exact exchange, which is 1/ε∞ in r²SCAN) are single points on those. Each supercell's energy follows our DFT code's search for lower electronic states, magnetic ones included. The reference is a perfect supercell of 576 atoms with the same length along the line. Forces are under 0.02 eV/Å, at the k-point (¼, ¼, ¼). Charged cells have Kumagai and Oba's correction, with r²SCAN's static permittivity (a mean of 9.4), and the two cells are aligned by the potential at the atoms farthest from the cores. A charge counts only where our own test finds its carriers bound to the defect, and not spread through the cell or along a core. A carrier that only a hybrid's own relaxation would trap is missed.", "search": "At the core the learned potential PET-MAD made 68 relaxations, from unlike sites and from random leaps. At each charge of the main search another learned potential relaxed 48 starts. DFT relaxed 24 structures: the lowest of those and some sites picked for their strain or bonding, and at other charges its own lowest and some with a bond opened, and some for their likeness to the crystal's best. The perfect crystal was searched likewise, with 3 in DFT.", "known_errors": "This kind of calculation missed its small check against measurements. In Si, r²SCAN binds neutral O 44% and neutral B 90% more strongly than measured, and neutral Au 53% more weakly, though measurements average over sites. A weaker check of sites, mostly against images of nitride alloys, passed with 9 of 10: in eight cases in GaN, AlN and diamond (four from one experiment) r²SCAN puts the solute on the observed side of the core, as its size alone would, and in GaN it picks the dislocation that gathers more Al, but not the one that gathers more Mg. Binding energies in other hosts, and the charge levels, are unchecked. In 15 repeats, a cell with 1.8 times the atoms changed r²SCAN's binding by 0.025 eV (3%) on average, and by up to 0.08 eV (20%) for a charged dopant in GaAs. In 5, a longer line changed it by 0.016 eV (1%) on average. In 29 random cases, two searches from different seeds, one twice as wide and neither with exchanges of atoms, gave main values within 0.05 eV in 25. For a vacancy and an interstitial in SiC they differed by 0.6 and 0.7 eV (19 and 66%). In 6 cases the energy at some charge differed by over 0.1 eV, so the other charges and the levels are less sure. On 67 bindings in 14 semiconductors, r²SCAN in VASP differed by 0.024 eV (2%) on average, and at most by 0.18 eV (43%), for Cu in InP. That leaves out five in which VASP ended in another spin state, and those in which it gave no value. In 58 tests of r²SCAN, PBEsol and RPBE on small cells, these settings gave forces within 0.5% of those at 600 eV with the default cores.", "doubts": ["A charged defect's binding here includes the electrostatic potential of a charged line, which depends on the distance to the other core, and in a real crystal on its screening.", "Some of these results are doubtful; see the notes after them."], "charge": {"at_the_core": -1, "in_the_perfect_crystal": -1}, "binding_energy_eV": {"r²SCAN": -0.05, "HSE06": -0.04, "dielectric-dependent r²SCAN hybrid": -0.05}, "agreement": "All find repulsion. They span 0.01 eV, or 21% of their mean size.", "second_code": {"about": "r²SCAN single points on the same structures and k-points, in VASP at 520 eV with its own PAW files and from the same starting moments, with the charge −1 on both sides.", "binding_eV": {"VASP": -0.04, "our DFT code": -0.05}}, "by_charge": {"+3": {"r²SCAN at the core": "leaves holes in a band", "r²SCAN in the perfect crystal": "not calculated"}, "+1": {"r²SCAN at the core": "4 B at 2.10–2.17 Å, 0.0 μB, but not stable while the clean core is neutral, so the core itself may hold these carriers", "r²SCAN in the perfect crystal": "leaves holes in a band"}, "0": {"r²SCAN at the core": "4 B at 2.09–2.10 Å, 1.0 μB", "r²SCAN in the perfect crystal": "leaves holes in a band"}, "−1": {"r²SCAN at the core": "4 B at 2.04–2.17 Å, 0.0 μB", "r²SCAN in the perfect crystal": "4 B at 2.07 Å, 0.0 μB", "binding_eV": {"r²SCAN": -0.05, "HSE06": -0.04}}}, "charge_levels": {"about": "Transitions between the charges that count, in eV above the perfect crystal's valence edge, so with no shallow, hydrogen-like ones. HSE06 has only the charges that r²SCAN makes stable in or near its gap, at the core or in the crystal. The core's are given only within the window in which the clean core stays neutral, as judged by the clean array's bands and by opening a bond to trap two carriers.", "r²SCAN": {"crystal's_gap": 1.4, "in_the_perfect_crystal": "none found", "window": [0.11, 0.7], "at_the_core": {"0/−1": 0.22}, "binding_eV_with_the_Fermi_level_at_the_window's_ends": [0.05, -0.05]}, "HSE06": {"crystal's_gap": 1.84, "in_the_perfect_crystal": "none found", "window": [0.12, 1.16], "at_the_core": {"0/−1": 0.27}, "binding_eV_with_the_Fermi_level_at_the_window's_ends": [0.11, -0.04]}}, "by_place": {"about": "r²SCAN's binding at each unlike place that it relaxed, with the charge −1 there and in the perfect crystal.", "columns": ["x from the core's middle (Å)", "y", "the clean site's volume (% over the crystal's)", "nearest atoms", "binding (eV)"], "rows": [[6.9, 7.9, 0.0, "4 B at 2.07–2.08 Å", -0.02, "between the dislocations"], [-0.4, -3.1, 7.3, "4 B at 2.04–2.17 Å", -0.05], [-3.4, -3.2, 2.7, "4 B at 2.06–2.12 Å", -0.07], [-0.4, -3.1, 5.3, "4 B at 2.03–2.17 Å", -0.07], [4.7, -0.4, 2.0, "4 B at 2.09–2.10 Å", -0.08], [-4.5, -0.4, 1.2, "4 B at 2.08–2.10 Å", -0.11], [1.8, -0.4, 12.7, "4 B at 2.10–2.13 Å", -0.27], [-0.9, 5.2, -3.6, "4 B at 2.01–2.07 Å", -0.3], [-1.7, -0.4, 0.2, "4 B at 2.02–2.09 Å", -0.45]]}, "structures_in_r²SCAN": {"about": "Of the main states. Atoms are given in Å from the guest, with z along the line, and at the core y normal to {111}. The crystal's nearest neighbours are 2.07 Å apart. A Löwdin charge depends on its basis, and suits only a comparison of the two places.", "clean_core": {"period_ang": 6.77, "in_6.77_ang_of_line": {"rings_of_3_4_5_or_7_atoms": {"5": 3}, "atoms_without_their_four_usual_neighbours": {"B bonded to 3 As and 1 B": 2}}, "shortest_and_longest_bonds_ang": {"B–As": [2.0, 2.19], "B–B": [1.82, 1.82]}, "least_and_greatest_bond_angle_deg": [87, 130]}, "at_the_core": {"ang_from_the_core's_middle": 3.1, "side": "away from the extra half-plane (stretched)", "clean_site's_Voronoi_volume_percent_over_the_crystal's": 7.3, "clean_site's_neighbours": {"B": 4}, "electron's_potential_energy_at_the_clean_site_over_the_far_atoms'_eV": 0.15, "nearest_atoms": "4 B at 2.04–2.17 Å", "ang_off_its_site": 0.01, "host_atoms_that_moved_over_0.3_bonds": 0, "Lowdin_charge_e": 0.38, "moment_added_to_the_cell_muB": 0.0, "charge_correction_eV": 0.09, "atoms": ["Ge 0.00 0.00 0.00", "B -1.07 0.66 1.61", "B 0.00 -2.11 0.05", "B 2.01 0.64 0.36", "B -1.03 0.67 -1.78", "As 3.00 -0.08 -1.33", "As -1.29 2.71 1.34", "As 0.01 -0.01 3.37", "As 0.00 -0.01 -3.38", "As -3.01 -0.07 1.55", "As 0.98 -2.84 -1.58", "As -1.96 -2.84 -0.04", "As 0.98 -2.84 1.78", "As -3.00 -0.06 -1.84", "As 2.17 2.71 0.75", "As 3.02 -0.10 2.02", "As -1.17 2.72 -2.18", "B 2.04 0.62 -3.04"]}, "in_the_perfect_crystal": {"nearest_atoms": "4 B at 2.07 Å", "ang_off_its_site": 0.0, "host_atoms_that_moved_over_0.3_bonds": 0, "Lowdin_charge_e": 0.41, "moment_added_to_the_cell_muB": 0.0, "charge_correction_eV": 0.09, "atoms": ["Ge 0.00 0.00 0.00", "B -0.98 0.69 -1.69", "B -0.98 0.69 1.69", "B 1.96 0.69 0.00", "B 0.00 -2.07 0.00", "As -0.01 0.01 3.38", "As -0.01 0.01 -3.38", "As -1.94 -2.76 0.00", "As -2.92 0.01 1.70", "As 1.96 2.75 0.00", "As -2.92 0.01 -1.70", "As -0.98 2.75 -1.70", "As -0.98 2.75 1.70", "As 2.93 0.01 1.68", "As 0.97 -2.76 1.68", "As 2.93 0.01 -1.68", "As 0.97 -2.76 -1.68"]}}, "notes_on_the_results": {"doubts": ["The defect is hardly bound or is repelled, so the value is only that of the best place tried, 3 Å from the core's middle, and would tend to zero farther out.", "In r²SCAN the clean cell would itself take up charge at that Fermi level, so the neutral line isn't the true reference there."]}, "run_times": ["r²SCAN relaxation of the host alone in the dipole's cell, with a search for lower electronic states, in our DFT code (576 atoms): 33 s on one H100.", "a search of a defect's sites and shapes, with the learned potential PET-MAD, 2 runs (576 atoms): 386 to 436 s each on 16 vCPUs (AMD EPYC).", "r²SCAN relaxation of the defect in the dipole's cell, with a search for lower electronic states, in our DFT code, 24 runs (576 atoms): 21 to 63 s each on one H100.", "relaxations with a learned potential, and not DFT, 7 runs (576 atoms): 3 to 12 s each on one shared H100.", "HSE06 single point of the defect in the dipole's cell, with a search for lower electronic states, in our DFT code, 3 runs (576 atoms): 37 to 68 s each on one H100.", "HSE06 single point of the host alone in the dipole's cell, with a search for lower electronic states, in our DFT code (576 atoms): 39 s on one H100.", "r²SCAN relaxation of carriers that the clean core traps, in the dipole's cell, with a search for lower electronic states, in our DFT code, 2 runs (576 atoms): 32 to 42 s each on one H100.", "dielectric-dependent r²SCAN hybrid single point of the defect in the dipole's cell, with a search for lower electronic states, in our DFT code (576 atoms): 46 s on one H100.", "dielectric-dependent r²SCAN hybrid single point of the host alone in the dipole's cell, with a search for lower electronic states, in our DFT code (576 atoms): 48 s on one H100.", "r²SCAN relaxation of the host alone in the perfect supercell, with a search for lower electronic states, in our DFT code (576 atoms): 20 s on one H100.", "r²SCAN relaxation of the defect in the perfect supercell, with a search for lower electronic states, in our DFT code, 3 runs (576 atoms): 22 to 51 s each on one H100.", "HSE06 single point of the defect in the perfect supercell, with a search for lower electronic states, in our DFT code (576 atoms): 41 s on one H100.", "HSE06 single point of the host alone in the perfect supercell, with a search for lower electronic states, in our DFT code (576 atoms): 38 s on one H100.", "dielectric-dependent r²SCAN hybrid single point of the defect in the perfect supercell, with a search for lower electronic states, in our DFT code (576 atoms): 53 s on one H100.", "dielectric-dependent r²SCAN hybrid single point of the host alone in the perfect supercell, with a search for lower electronic states, in our DFT code (576 atoms): 47 s on one H100."]}